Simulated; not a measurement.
{"formula": "Ba4SbAsO", "space_group": "Cmcm", "property": "relaxed structure and formation energy", "method": {"name": "r²SCAN+rVV10", "program": "dft"}, "notes": ["A learned potential took the relaxation's first steps, and DFT finished it. No distortion of lower symmetry was looked for, except any that an order of spins or orbitals brings, so the crystal may be unstable against one.", "The values with spin–orbit coupling rest on a further run, with no atom moved. All the others leave it out.", "The hull is built from a list of measured and predicted phases of these elements, in the same method. Most of those were relaxed by a learned potential and then loosely by DFT, which in a few left the potential's cell as it was.", "A label such as Ba1 counts that element's sites, in the structure's order.", "The formation energy is relative to bcc Ba, rhombohedral Sb, grey As and O₂ molecules.", "Without spin–orbit coupling, a narrow gap in r²SCAN+rVV10 of a compound of Sb, Te, Hg or Tl can be too wide as well as too narrow.", "With spin–orbit coupling a gap in r²SCAN+rVV10 is usually too narrow, so it needn't be nearer the real one than the gap without."], "structure": {"cell": {"a": 7.315, "b": 17.882, "c": 7.348}, "sites": [["Ba", "4c", 0, 0.0669, 0.25], ["Ba", "4c", 0, 0.4161, 0.25], ["Ba", "8d", 0.25, 0.25, 0], ["Sb", "4c", 0, 0.6104, 0.25], ["As", "4c", 0, 0.8834, 0.25], ["O", "4c", 0, 0.2621, 0.25]], "relaxed_in": "r²SCAN+rVV10", "before_relaxation": {"source": "a calculated one from the Alexandria database", "space_group": "Cmcm", "cell": {"a": 7.433, "b": 18.122, "c": 7.47}, "sites": [["Ba", "4c", 0, 0.0651, 0.25], ["Ba", "4c", 0, 0.4165, 0.25], ["Ba", "8d", 0.25, 0.25, 0], ["Sb", "4c", 0, 0.6109, 0.25], ["As", "4c", 0, 0.8834, 0.25], ["O", "4c", 0, 0.2644, 0.25]]}}, "values": {"formation_energy_eV_per_atom": -1.8, "energy_above_hull_meV_per_atom": 14, "cohesive_energy_eV_per_atom": 4.32, "band_gap_eV": 0.92, "gap_is_direct": true, "least_direct_gap_eV": 0.92, "density_g_per_cm3": 5.27, "volume_Å3_per_atom": 34.32, "magnetic_order": "none", "formation_energy_with_spin_orbit_eV_per_atom": -1.802, "band_gap_with_spin_orbit_eV": 0.79, "least_direct_gap_with_spin_orbit_eV": 0.79, "dimensions_of_bonding": 3, "is_polar": false, "nearest_neighbours_Å": {"Ba–O": 2.6, "Ba–As": 3.28, "Ba–Sb": 3.47}, "neighbours": {"Ba1": "3 As (1 at 3.28 and 2 at 3.78 Å), 1 O at 3.49 Å and 2 Sb at 3.74 Å", "Ba2": "1 O at 2.75 Å, 3 Sb (1 at 3.47 and 2 at 3.70 Å) and 2 As at 3.70 Å", "Ba3": "2 O at 2.60 Å (180° apart), 2 As at 3.52 Å and 2 Sb at 3.60 Å", "Sb": "9 Ba at 3.47 to 3.74 Å", "As": "9 Ba at 3.28 to 3.78 Å", "O": "6 Ba (4 at 2.60, 1 at 2.75 and 1 at 3.49 Å) [OBa₆ octahedron, uneven bonds, angles 85 to 95°]"}, "shortest_distances_of_other_pairs_Å": {"Ba–Ba": 3.66}, "lowest_mixture_of_other_formulas": [{"formula": "Ba4As2O", "space_group": "I4mm", "share_of_atoms": 0.5, "formation_energy_eV_per_atom": -1.807, "structure_is_by_analogy": true}, {"formula": "Ba4Sb2O", "space_group": "I4mm", "share_of_atoms": 0.5, "formation_energy_eV_per_atom": -1.814, "structure_is_by_analogy": true}], "energy_above_that_mixture_meV_per_atom": 10}, "notes_on_the_results": {"notes": ["Through its 3 As and 1 O, Ba1 shares edges with 6 Ba, and corners with 17 Ba (Ba–As/O–Ba 81 to 180°). Through its 2 As and 1 O, Ba2 shares edges with 4 Ba, and corners with 13 Ba (Ba–As/O–Ba 81 to 180°). Through its 2 As and 2 O, Ba3 shares edges with 8 Ba, and corners with 10 Ba (Ba–O/As–Ba 95 to 170°). That count leaves out Sb.", "The crystal lies 14 meV per atom above another structure of this formula, one from OQMD in space group I4mm. That structure has a formation energy of −1.815 eV per atom and 34.5 Å³ per atom, and is listed with 7 atoms in its primitive cell. On its own mesh of k-points, that structure's gap is 1.0 eV in r²SCAN+rVV10.", "No moments survive from a start with parallel spins.", "The band gap is direct, at the zone-boundary point k = (0, 1, 0). Here k is in the reciprocal axes of the conventional cell."], "on_the_method": {"known_error": "On compounds with a large volume per atom in our tests, it missed measured formation enthalpies by 0.06 eV per atom and volumes by 1.7% on average. Its competing phases and elements may have used any of our builds. Put on one zero, their energies agreed within 0.13 meV per atom in nine of ten, but about one magnetic run in fifty ended in another state."}}, "run_times": {"relaxation_and_ground_state": ["The learned potential PET-MAD, first guess at the structure, which DFT may not use (14 atoms): 12 s on 4 vCPUs (AMD EPYC).", "r²SCAN+rVV10 single point, 3 runs (14 atoms): from 8 s (3×3×3 k-mesh) to 27 s (90 k-points) on 4 vCPUs (AMD EPYC), summing to 57 s.", "r²SCAN+rVV10 relaxation (14 atoms, 36 k-points, 6 steps): 11 s on 16 vCPUs (AMD EPYC).", "r²SCAN+rVV10 single point with band energies (14 atoms, 24 k-points, bands at 48 k-points): 12 s on 16 vCPUs (AMD EPYC).", "r²SCAN+rVV10 single point with band energies (14 atoms, 24 k-points, bands at 4 k-points): 12 s on 4 vCPUs (AMD EPYC).", "r²SCAN+rVV10+SOC single point with band energies, 2 runs (14 atoms, 3×3×3 k-mesh): 15 s (bands at 9 k-points) and 26 s (with a search for the band edges over many further k-points) on 16 vCPUs (AMD EPYC).", "Together these used 22 vCPU-minutes."]}}